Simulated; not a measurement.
{"formula": "ScHf2Ni2", "space_group": "P4/mbm", "property": "relaxed structure and formation energy", "method": {"name": "r²SCAN", "program": "dft", "known_error": "On alloys and other crystals with few anions or none in our tests, it missed measured formation enthalpies by 0.05 eV per atom and volumes by 1.5% on average. Its competing phases and elements may have used any of our builds. Put on one zero, their energies agreed within 0.13 meV per atom in nine of ten, but about one magnetic run in fifty ended in another state."}, "notes": ["A learned potential took the relaxation's first steps, and DFT finished it. No distortion of lower symmetry was looked for, except any that an order of spins or orbitals brings, so the crystal may be unstable against one.", "The values with spin–orbit coupling rest on a further run, with no atom moved. All the others leave it out.", "The hull is built from a list of measured and predicted phases of these elements, in the same method. Most of those were relaxed by a learned potential and then loosely by DFT, which in a few left the potential's cell as it was.", "In our tests the cohesive energies of 22 transition metals missed by 0.4 eV per atom on average, and a compound carries its elements' errors in proportion.", "The states at the Fermi level are averaged over about 0.1 eV.", "The formation energy is relative to hcp Sc (ferromagnetic in r²SCAN, unlike the real metal; the moments lower that metal by about 40 meV per Sc atom), hcp Hf and ferromagnetic fcc Ni.", "Our list of phases has no other structure of this formula, so none was compared."], "structure": {"cell": {"a": 7.313, "c": 3.224}, "sites": [["Sc", "2a", 0, 0, 0], ["Hf", "4h", 0.1647, 0.6647, 0.5], ["Ni", "4g", 0.3743, 0.8743, 0]], "relaxed_in": "r²SCAN", "before_relaxation": {"source": "a calculated one from the Alexandria database", "space_group": "P4/mbm", "cell": {"a": 7.271, "c": 3.217}, "sites": [["Sc", "2a", 0, 0, 0], ["Hf", "4h", 0.1663, 0.6663, 0.5], ["Ni", "4g", 0.3746, 0.8746, 0]]}}, "values": {"formation_energy_eV_per_atom": -0.35, "energy_above_hull_meV_per_atom": 71, "cohesive_energy_eV_per_atom": 5.56, "band_gap_eV": 0.0, "states_at_fermi_level_per_eV_per_atom": 0.88, "unenhanced_sommerfeld_coefficient_mJ_per_K2_per_mol_of_atoms": 2.07, "density_g_per_cm3": 10.0, "volume_Å3_per_atom": 17.24, "magnetic_order": "none", "formation_energy_with_spin_orbit_eV_per_atom": -0.358, "band_gap_with_spin_orbit_eV": 0.0, "states_at_fermi_level_with_spin_orbit_per_eV_per_atom": 0.89, "dimensions_of_bonding": 3, "is_polar": false, "nearest_neighbours_Å": {"Ni–Ni": 2.6, "Hf–Ni": 2.68, "Sc–Ni": 2.89}, "neighbours": {"Sc": "4 Ni at 2.89 Å, 8 Hf at 3.17 Å and 2 Sc at 3.22 Å", "Hf": "6 Ni (4 at 2.68 and 2 at 2.70 Å), 4 Sc at 3.17 Å and 3 Hf (2 at 3.22 and 1 at 3.41 Å)", "Ni": "1 Ni at 2.60 Å, 6 Hf (4 at 2.68 and 2 at 2.70 Å) and 2 Sc at 2.89 Å"}, "lowest_mixture_of_other_formulas": [{"formula": "ScHfNi", "space_group": "Pnma", "share_of_atoms": 0.6, "formation_energy_eV_per_atom": -0.369, "structure_is_by_analogy": true}, {"formula": "HfNi", "space_group": "Cmcm", "share_of_atoms": 0.4, "formation_energy_eV_per_atom": -0.5, "structure_is_from": "the Materials Project"}], "energy_above_that_mixture_meV_per_atom": 71}, "notes_on_the_results": {"notes": ["No lower state came from starting with parallel or opposed spins."]}, "run_times": {"relaxation_and_ground_state": ["The learned potential PET-OMat, first guess at the structure, which DFT may not use (10 atoms): 11 s on 4 vCPUs (AMD EPYC).", "r²SCAN single point, 12 runs: from 11 s (10 atoms, 192 k-points, light settings) to 83 s (20 atoms, 96 k-points, spin-polarised, light settings) on 4 vCPUs (Intel Xeon), summing to 6.3 min.", "r²SCAN single point, 4 runs (spin-polarised, light settings): from 17 s (20 atoms, 96 k-points) to 39 s (10 atoms, 192 k-points) on 16 vCPUs, summing to 1.8 min.", "r²SCAN relaxation (10 atoms, 216 k-points, 5 steps): 57 s on 4 vCPUs (Intel Xeon).", "r²SCAN single point with band energies (10 atoms, 252 k-points, bands at 148 k-points): 20 s on 16 vCPUs (Intel Xeon).", "r²SCAN single point with density of states (10 atoms, 108 k-points, 864-point k-mesh for the density of states): 24 s on 4 vCPUs (Intel Xeon).", "r²SCAN+SOC single point with density of states (10 atoms, 108 k-points, 864-point k-mesh for the density of states): 16 s on 16 vCPUs (AMD EPYC).", "Together these used 70 vCPU-minutes."]}}